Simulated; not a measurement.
{"formula": "InAl2SnSe6", "space_group": "C2/c", "property": "orbital make-up of the electronic states", "method": {"name": "r²SCAN+rVV10, with Löwdin's projections of the states", "program": "our DFT code", "known_error": "In our tests on 61 crystals, our DFT code and VASP agreed within 0.05 eV on a centre and 1 point on a share nine times in ten, but another choice of orbitals often changes a share by 10 to 60% of itself, and typically moves a centre by 0.1 eV, or by 0.3 for an early metal's d and 0.7 for a metal's p."}, "notes": ["Our DFT code projects the states on free atoms' orbitals, made orthogonal by Löwdin's method, and our own script averages over energy, so counts and shares are approximate.", "A shell's centre is the mean energy of the middle 80% of its filled states, over all its element's atoms, and its marks are the means around their 10% and 90% points. Its count includes its share of the bonds, so a formally empty shell has one too.", "Energies are from the Fermi level, and states are counted down to −17 eV. A shell may have gaps between its marks, so its centre is a mean and needn't be a level. Weight in a distant band can pull a mark far out, and the centre too.", "Densities of states are of both spins, and are converged to about 5%, except beside narrow peaks and in dips. Those at the Fermi level are averaged over about 0.1 eV, so beside a steep edge they take in its tail.", "The rest of the states lies in shells that aren't named, such as most elements' outer s, or in no orbital, as between the atoms.", "These states are calculated without spin–orbit coupling, which would split In 5p, Se 4p and Sn 5p."], "structure": {"cell": {"a": 12.812, "b": 12.027, "c": 6.751, "beta": 102.54}, "sites": [["In", "4e", 0, 0.2253, 0.25], ["Al", "8f", 0.1863, 0.0876, 0.7992], ["Sn", "4e", 0, 0.6018, 0.25], ["Se", "8f", 0.1207, 0.4084, 0.1448], ["Se", "8f", 0.1348, 0.2537, 0.6132], ["Se", "8f", 0.1334, 0.0785, 0.1156]], "relaxed_in": "r²SCAN+rVV10", "starting_structure": "a calculated one from the Alexandria database"}, "values": {"filled_shells": {"In 5s": {"electrons_per_atom": 1.0, "centre_eV": -6.68, "lower_mark_eV": -12.1, "upper_mark_eV": -3.5}, "In 5p": {"electrons_per_atom": 1.6, "centre_eV": null, "lower_mark_eV": null, "upper_mark_eV": -2.6}, "Al 3p": {"electrons_per_atom": 1.7, "centre_eV": null, "lower_mark_eV": null, "upper_mark_eV": -2.4}, "Sn 5s": {"electrons_per_atom": 1.6, "centre_eV": -6.68, "lower_mark_eV": -10.7, "upper_mark_eV": -0.4}, "Sn 5p": {"electrons_per_atom": 1.9, "centre_eV": null, "lower_mark_eV": null, "upper_mark_eV": -2.5}, "Se 4p": {"electrons_per_atom": 4.6, "centre_eV": -3.22, "lower_mark_eV": -6.1, "upper_mark_eV": -1.4}}, "states_at_the_fermi_level_per_eV_per_atom": 0.22, "mean_states_per_eV_per_atom_in_ranges_from_the_fermi_level": {"−1.5 to 0 eV": 0.26, "−0.3 to 0 eV": 0.28, "0 to 0.3 eV": 0.23, "0 to 1.5 eV": 0.18}, "shares_at_the_fermi_level_percent": {"Se 4p": 57, "Sn 5s": 27, "Al 3p": 6, "Sn 5p": 2, "In 5s": 2, "In 5p": 1, "the rest": 7}, "states_at_the_fermi_level_per_eV_per_atom_of_its_element": {"In 5s": 0.033, "In 5p": 0.014, "Al 3p": 0.065, "Sn 5s": 0.6, "Sn 5p": 0.04, "Se 4p": 0.21}}, "ground_state": {"method": "r²SCAN+rVV10", "program": "our DFT code", "energy_above_hull_meV_per_atom": 81, "magnetic_order": "none"}, "notes_on_the_results": {"notes": ["Part of In 5p lies far down, among the s bands, which pull its lower mark down to −13.8 eV, and can pull its centre too, which comes out at −6.49 eV, so neither is given as a value.", "Part of Al 3p lies far down, among the s bands, which pull its lower mark down to −13.7 eV, and can pull its centre too, which comes out at −6.62 eV, so neither is given as a value.", "Part of Sn 5p lies far down, among the s bands, which pull its lower mark down to −13.6 eV, and can pull its centre too, which comes out at −5.20 eV, so neither is given as a value.", "Within 1.5 eV of the Fermi level the density of states, per eV and atom and averaged over about 0.1 eV, is highest (0.61) at the lower end of that range. Unaveraged, it is under 0.002, as in a gap or a very light band, from about −0.92 to −0.67 eV."]}, "run_times": {"this_property": ["Our DFT code, r²SCAN+rVV10 single point with density of states (20 atoms, 96 k-points, 640-point k-mesh for the density of states): 2.7 min on 16 vCPUs (Intel Xeon)."]}}